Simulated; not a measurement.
{"formula": "RuS2", "space_group": "Pa-3", "property": "point defect", "of": {"defect": "Br on S's site"}, "method": {"name": "r²SCAN supercell at one k-point, searched from several starting structures in PBEsol, corrected for its size, and set against HSE06's band edges", "program": "VASP 6.6.1, with our DFT code for the band edges and the permittivity, and pydefect 0.10.1 for the correction", "known_error": "Twenty donors' levels were 0.15 eV from measured ones on average, but the seven deeper than 0.1 eV were 0.4 off and the worst 1.4; formation energies were 0.5 eV off for Schottky and Frenkel pairs, nearly all in halides, and a like calculation of neutral oxygen vacancies was 0.8 eV off."}, "notes": ["Charges from +1 to −1 were calculated, in a supercell of 48 atoms whose images lie 9.8 Å apart. There, at one mean-value k-point, away from Γ, VASP relaxed eight defect structures with PBEsol, and then, with r²SCAN, the best at each charge that the defect held. A relaxation stops, often at its first step in the second functional, once it is predicted to gain under 4 meV more in the first or 8 meV in the second, and that gain is counted. One that runs out of steps may have up to 50 meV left. The size correction (after Kumagai and Oba) uses a static permittivity of 17.5.", "Br₂ is taken as no richer than at 1000 K and 1 bar, and all else is at 0 K.", "Only the nearest neighbours are listed, so longer bonds may be left out."], "caution": "Some of these results are doubtful; see the notes after them.", "values": {"host_band_gap_eV": 1.73, "stable_charges": [1, 0], "further_charges_may_be_stable": true, "transition_levels": [{"charges": "+1/0", "above_valence_band_eV": 1.57, "below_conduction_band_eV": 0.17}], "formation_energy_with_fermi_level_at_valence_band_top_eV": {"+1": 0.65, "0": 2.21}, "formation_energy_with_fermi_level_in_mid_gap_eV": 1.51, "growth_for_these_energies": {"favours_the_defect": "most", "chemical_potentials_from_elements_at_0_K_eV": {"Br": -1.08, "S": -1.05}, "in_equilibrium_with": ["Br₂ gas at 1000 K and 1 bar", "elemental Ru"]}, "unpaired_electrons": {"+1": 0, "0": 1}, "capture_of_a_carrier": {"charge_before": 0, "captures": "hole", "zero_phonon_line_eV": 1.57, "relaxation_energy_eV": 0.2, "mean_phonon_energy_meV": 39, "huang_rhys_factor": 5.0, "classical_barrier_to_nonradiative_capture_eV": 2.42, "emission_peak_if_radiative_eV": 1.37, "emission_width_at_300_K_eV": 0.26}}, "structure": {"cell": {"a": 5.632}, "sites": [["Ru", "4a", 0, 0, 0], ["S", "8c", 0.3879, 0.3879, 0.3879]], "relaxed_in": "r²SCAN", "starting_structure": "a measured one from the Crystallography Open Database"}, "ground_state": {"method": "r²SCAN", "program": "our DFT code", "energy_above_hull_meV_per_atom": 0, "magnetic_order": "none"}, "notes_on_the_results": {"notes": ["Aligned by the mean electrostatic potential, HSE06's valence-band top lies 0.64 eV below r²SCAN's, and its conduction-band bottom 0.23 eV above r²SCAN's, whose gap is 0.86 eV with the supercell's settings. Unless it is said below, a deep level stays put while those edges move, so its depth changes by that edge's shift.", "At a charge of +1, it has 3 Ru at 2.42 Å and 1 S at 2.43 Å, where S had 1 S at 2.19 Å and 3 Ru at 2.36 Å. At a charge of 0, with one unpaired electron and 37% of the atoms' spin on one S, it has 3 Ru at 2.43 Å and 1 S at 2.60 Å, where S had 1 S at 2.19 Å and 3 Ru at 2.36 Å.", "At a charge of 0 the defect can capture a hole from the valence-band top, which frees 1.57 eV. The atoms then move, by 1.2 amu^½ Å in mass-weighted distance, and give 0.20 eV to phonons, so the emission peaks at 1.37 eV. By the forces that set off that motion, the phonons' mean energy is 39 meV, and so the Huang–Rhys factor is 5.0. That makes the band 0.20 eV wide at half its height in the cold, and 0.26 eV at 300 K. The two states' parabolas cross 2.4 eV up, which is the classical barrier to capture without light. Any error in HSE06's gap passes into these energies. Stiff modes rule the phonons' mean energy, so the Huang–Rhys factor is a lower bound. In our tests in GaN, this method's emission peaks were 0.15 to 0.9 eV too low.", "At a charge of −1 the extra electrons spread widely from each of the search's usual starting structures that settled in PBEsol, whose conduction band lies too low. So four distorted starting structures were relaxed again at a k-point where that band lies 0.73 eV higher. None gave a settled structure with those electrons localised in the gap. A DX centre isn't ruled out.", "These numbers aren't settled, and are only for information. With the Fermi level at the valence-band top, the formation energy came out at 4.54 eV at a charge of −1.", "The remaining notes are on the crystal's structure and ground state.", "An estimate puts this formula's other structure higher. It rests on a stored DFT result in ABINIT's r²SCAN, shifted by a fit to the scale of our DFT code's r²SCAN. Only the shift depends on a structure that a learned potential relaxed.", "At its size, the gap in r²SCAN is typically 20 to 40% too narrow, by our tests, and can be under half the real one."]}, "run_times": {"this_property": ["Our DFT code, r²SCAN single point (12 atoms, 54 k-points): 6 s on 4 vCPUs (AMD EPYC).", "Our DFT code, HSE06 single point with band energies (12 atoms, 5×5×5 k-mesh, bands at 3 k-points): 54 s on 16 vCPUs (AMD EPYC).", "Our DFT code, r²SCAN single point with band energies (12 atoms, 5×5×5 k-mesh, bands at 4 k-points): 6 s on 4 vCPUs (AMD EPYC).", "Our DFT code, r²SCAN DFPT Γ-point phonons, permittivity and Born charges with their ground state (12 atoms, 128 k-points, further k-points of its own for the field's response): 30 s on 16 vCPUs (AMD EPYC).", "pydefect, finite-size charge corrections, 10 runs: 2 to 4 s each on 4 vCPUs (AMD EPYC), summing to 27 s.", "Its runs, timed or not, include those on the perfect crystal, and any on an element, but not those behind its hull of competing phases."]}}